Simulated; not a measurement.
{"property": "adsorption energy", "adsorbate": "Hhfac", "adsorbate_name": "hexafluoroacetylacetone (enol)", "adsorbate_formula": "C5H2F6O2", "surface": "bare monoclinic WO₃(001)", "series": ["Adsorption of Hhfac on bare oxides, changing the oxide"], "definition": "The energy of the slab with one adsorbate, less those of the relaxed clean slab and the free adsorbate, so that a negative one means binding. It has no zero-point, thermal or spin–orbit term.", "method": "Plane-wave PAW DFT, with a dipole correction and Gaussian smearing of 0.01 eV, extrapolated to none. r²SCAN+rVV10 relaxed the slabs at a cutoff of 570 eV with a shifted 2×2 mesh. rev-vdW-DF2, RPBE-D3, HSE06-D3 and ωB97M-V are self-consistent single points on those structures, at 510 eV (570 for ωB97M-V). D3 is the dftd3 library's, with zero damping for RPBE and Becke–Johnson damping for HSE06. The free adsorbate is in a box, at Γ, relaxed from a conformer that the learned potential OrbMol chose. The DFT code's cutoffs are the middle of a smooth edge, and its single points have its search for lower electronic states. The slab's runs have no spin, and that with the adsorbate was tested for a magnetic state.", "slab": "The slab was cut from the bulk crystal, with 4 layers of octahedra, of which the lowest 2 are held. Half of the outer W keep their upright O. Its back is bare and relaxed. Its cell has 96 O and 32 W, and one adsorbate on one side, which is 0.92 per nm².", "search": "The learned potential PET-MAD with D3 and another learned potential proposed poses from 240 starts and 48 further moves. DFT took a few steps in 10 trials, and went on to relax 4. The search was for the whole molecule, and didn't look for its reactions, whose products may lie much lower. Starts were put in contact, so a barrier may lie between the gas and a structure here.", "known_errors": "Against 25 measured energies of small molecules on bare MgO, TiO₂ and ZnO, r²SCAN+rVV10 passed our check. It missed them by 0.12 eV on average (20% of their mean), always binding too strongly, and changes between like cases by 0.08 eV (23%). The other methods' errors in the energies were 9% in rev-vdW-DF2, 17% in RPBE-D3, 24% in HSE06-D3 and 19% in ωB97M-V. None of those adsorbates had F, so this case counts as unchecked. In 76 adsorptions of molecules on silicon and, less often, its oxide and nitride, mostly weak ones, the mean differences from our values corrected to CCSD(T) were 8% (0.05 eV) for r²SCAN+rVV10, 10% for rev-vdW-DF2, 12% for ωB97M-V, 15% for RPBE-D3 and 17% for HSE06-D3. In 70 random cases, two searches that were at least as thorough as this one differed by over 0.05 eV in five (by up to 1.2 eV, or about 50%), and in a sixth only one of them found a minimum with the molecule whole. So a lower structure is missed in a few per cent or more. In 25 cases, 1.3 to 2 times the area moved the energy by 0.02 eV on average (1%), and 0.19 at most. In 27 cases on nine crystalline faces, a slab half as thick again moved it by 0.01 eV on average (1%) and 0.08 at most, but on rutile TiO₂(110) the thickness moved it by up to 0.3 eV (12%).", "notes": ["The crystal's relaxed lattice is up to 2.5% from the measured one (Acta Cryst. B 25, 1420), and the slab's W planes lie 3 to 4% further apart than in that relaxed crystal."], "adsorption_energy_eV": {"r²SCAN+rVV10": -1.06, "rev-vdW-DF2": -0.74, "RPBE-D3": -0.55, "HSE06-D3": -0.86, "ωB97M-V": -1.0}, "agreement": "The 5 functionals agree on the sign. They span 0.51 eV, or 48% of r²SCAN+rVV10's value.", "log10_of_the_desorption_rate_per_s": {"about": "Only an estimate, which takes the binding energy for the barrier. Its prefactor of 1e16 per second is assumed, and could be off by two or three powers of ten. Each 0.1 eV of error in the energy is about another, and r²SCAN+rVV10 mostly binds too strongly, so the true rate is probably higher, and may lie outside the range. A reaction may come first.", "150 °C": {"r²SCAN+rVV10": 3, "range_over_the_functionals": [3, 9]}, "300 °C": {"r²SCAN+rVV10": 7, "range_over_the_functionals": [7, 11]}}, "in_r²SCAN+rVV10": {"geometry": {"about": "A bond here is a distance within 0.4 Å of the sum of two covalent radii, or 0.3 Å with H.", "binding": "1 of its O is bonded to 1 W of the surface. It donates 1 hydrogen bond.", "bonds_to_the_surface": {"adsorbate O (which had bonds to 1 C) to surface W (which had bonds to 5 O)": {"ang": [2.34], "bond_index_ICOBI": [0.21]}}, "hydrogen_bonds_ang": [{"adsorbate O–H···O": 1.65}], "height_of_its_lowest_O_over_the_outermost_O_ang": -0.04, "its_most_changed_bonds_free_and_adsorbed_ang": {"O–H": [[1.011, 0.995]], "C–C": [[1.428, 1.418], [1.541, 1.549], [1.518, 1.525], [1.363, 1.365]]}, "largest_move_in_the_slab_but_for_H_ang": {"O": 0.16}, "shortest_distance_to_its_periodic_images_ang": 4.71}, "parts_of_the_energy_eV": {"straining_the_slab": 0.25, "straining_the_adsorbate": 0.46, "between_its_periodic_images_without_the_slab": -0.01, "joining_the_two_in_those_shapes": -1.76}, "rVV10's_term_within_the_whole_eV": -0.52, "bader_charges_e": {"net_on_the_adsorbate's_atoms": 0.01, "at_its_closest_bonds_before_and_after": {"adsorbate O (which had bonds to 1 C)": [-1.15, -1.21], "surface W (which had bonds to 5 O)": [3.13, 3.17]}}, "dipole_of_the_free_adsorbate_debye": 0.79, "shift_of_the_vacuum_level_on_adsorption_eV": -0.48, "other_relaxed_structures": [{"binding": "1 of its O is bonded to 1 W of the surface.", "closest_bonds": ["adsorbate O (which had bonds to 1 C) to surface W (which had bonds to 5 O), 2.41 Å"], "energy_from_the_same_zero_eV": -1.06}, {"binding": "Its F is near enough to the surface's W for a long or partial bond.", "closest_bonds": ["adsorbate F (which had bonds to 1 C) to surface W (which had bonds to 5 O), 2.63 Å"], "energy_from_the_same_zero_eV": -0.98}], "structure": {"about": "In Å, from the slab's nearest atom, with z along the outward normal.", "cell_ang": [[10.416, 0.0, 0.0], [-0.042, 10.416, 0.0], [0.0, 0.0, 37.0]], "adsorbate": ["O -2.12 -1.99 -0.01", "C -2.42 -2.27 1.16", "C -2.79 -1.34 2.16", "C -2.80 0.02 2.00", "O -2.24 0.72 1.06", "C -3.53 0.92 2.99", "F -4.24 0.22 3.87", "F -4.34 1.75 2.34", "F -2.63 1.66 3.67", "C -2.42 -3.74 1.63", "F -3.50 -4.03 2.35", "F -2.35 -4.60 0.61", "F -1.34 -3.92 2.41", "H -3.21 -1.73 3.08", "H -1.53 0.23 0.57"], "nearest_atoms_of_the_slab": ["O 0.00 0.00 0.00", "W -2.18 -2.54 -2.29", "O -3.41 -1.06 -2.20", "O -0.77 -1.35 -2.27", "O -1.07 -3.95 -1.78", "O -3.69 -3.61 -1.71", "O -4.85 -0.30 0.01", "O 0.37 -5.43 0.06", "O -1.14 1.27 -2.12", "W 0.37 0.12 -1.67", "O -5.18 -5.12 0.03", "O -3.37 -6.30 -1.70", "O -3.66 1.56 -1.63", "W -4.83 -5.08 -1.63", "W 0.43 -5.13 -1.60", "O -0.82 -6.56 -2.15", "W -4.81 0.07 -1.64"]}}, "orbital_levels_from_the_vacuum_eV": {"about": "A thin slab's edges differ from a thick crystal's, and may be those of either face. An empty level within 1.2 eV of the vacuum is left out.", "r²SCAN+rVV10": {"clean_slab_over_the_whole_zone": {"highest_filled": -8.24, "lowest_empty": -6.9}, "free_adsorbate": {"highest_filled": -7.6, "lowest_empty": -3.84}, "clean_slab_on_the_mesh": {"highest_filled": -8.37, "lowest_empty": -6.31}, "with_the_adsorbate_on_the_mesh": {"highest_filled": -7.71, "lowest_empty": -5.83, "shares_of_those_on_the_adsorbate": [0.93, 0.0]}}, "HSE06": {"clean_slab_over_the_whole_zone": {"highest_filled": -8.99, "lowest_empty": -6.78}, "free_adsorbate": {"highest_filled": -8.16, "lowest_empty": -3.49}, "clean_slab_on_the_mesh": {"highest_filled": -9.12, "lowest_empty": -6.17}, "with_the_adsorbate_on_the_mesh": {"highest_filled": -8.25, "lowest_empty": -5.69, "shares_of_those_on_the_adsorbate": [0.94, 0.0]}}}, "runs_below": "They are those on the slab with its adsorbate, and any that ran out of memory. The references' had like inputs, and are left out with their warnings. The first steps were stopped after six on purpose, which the DFT code can call a failure.", "run_times": ["relaxations with a learned potential, and not DFT (143 atoms): 29 s on one shared H100.", "search for poses with the learned potential PET-MAD-S 1.6.0 and D3 (143 atoms): 1,521 s on 16 vCPUs (Intel Xeon).", "r²SCAN+rVV10 first steps from several poses in the DFT code, 3 runs (143 atoms): 936 to 3,324 s each on 8 vCPUs (AMD EPYC, Intel Xeon).", "r²SCAN+rVV10 relaxation, 4 runs (143 atoms): 290 to 1,217 s each on 8 vCPUs (AMD EPYC, Intel Xeon).", "r²SCAN+rVV10 single point, 3 runs (143 atoms): 590 to 1,251 s each on 16 vCPUs (AMD EPYC, Intel Xeon).", "rev-vdW-DF2 and RPBE single points (143 atoms): 187 s on 8 vCPUs (AMD EPYC).", "HSE06 single point (143 atoms): 1,183 s on 16 vCPUs (AMD EPYC).", "run in the DFT code that needed more memory: 3,748 s on 16 vCPUs (Intel Xeon).", "ωB97M-V single point (143 atoms): 1,920 s on 32 vCPUs (AMD EPYC)."]}